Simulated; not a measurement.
{"formula": "CsOsO3N", "space_group": "Pnma", "property": "dielectric response", "method": {"name": "r²SCAN perturbation theory, at 0 K", "program": "dft", "known_error": "In our tests against measurements, in r²SCAN, electronic permittivities under 5, in transition metals' compounds, were typically 10% off (4 crystals), and static ones under 20 were 4% off (85, mostly measured at room temperature)."}, "notes": ["The indices and the reflectance, at normal incidence, hold well below the gap and above the vibrations, and the polarisability is by Clausius and Mossotti's relation. A single permittivity is a mean over directions, and the single index and the reflectance follow from the mean electronic permittivity. The principal indices are listed lowest first, and the birefringence is their spread.", "Tensors have x along a and y in the plane of a and b, and a Born tensor is that of the atom at its site's listed position, with a row for each direction of the field. An element's sites are numbered in the structure's order.", "The listed frequencies are harmonic, at Γ and transverse, with each degenerate set given once, and a negative one is imaginary. Stability away from Γ wasn't calculated.", "The values leave out spin–orbit coupling.", "The remaining notes are on the crystal's structure and ground state.", "The gap in r²SCAN is typically 20 to 30% too narrow, by our tests."], "caution": "Some of these results are doubtful; see the notes after them.", "values": {"static_permittivity": 5.39, "electronic_permittivity": 2.77, "ionic_permittivity": 2.62, "refractive_index": 1.67, "principal_refractive_indices": [1.648, 1.666, 1.683], "birefringence": 0.034, "reflectance_below_the_gap": 0.062, "electronic_polarisability_Å3_per_formula_unit": 11.0, "static_permittivity_tensor": [[4.97, 0, 0], [0, 5.74, 0], [0, 0, 5.47]], "electronic_permittivity_tensor": [[2.83, 0, 0], [0, 2.72, 0], [0, 0, 2.78]], "born_charges_e": [{"site": "Cs", "mean": 1.47, "tensor": [[1.48, 0, -0.05], [0, 1.44, 0], [-0.18, 0, 1.49]]}, {"site": "Os", "mean": 2.55, "tensor": [[2.38, 0, 0.21], [0, 2.74, 0], [0.24, 0, 2.52]]}, {"site": "O1", "mean": -1.04, "tensor": [[-1.58, 0, 0.93], [0, -0.45, 0], [0.77, 0, -1.09]]}, {"site": "O2", "mean": -1.09, "tensor": [[-0.52, -0.17, 0.07], [-0.08, -1.67, 0.75], [0.03, 0.83, -1.08]]}, {"site": "N", "mean": -0.79, "tensor": [[-1.24, 0, 0.46], [0, -0.38, 0], [0.5, 0, -0.75]]}], "infrared_active_frequencies_cm-1": [38, 48, 56, 62, 66, 72, 72, 87, 99, 103, 111, 303, 321, 324, 343, 344, 392, 396, 396, 890, 902, 903, 925, 929, 1085, 1085], "permittivity_that_each_adds": [0.0, 0.02, 0.84, 0.13, 0.72, 0.48, 0.0, 0.07, 0.01, 0.02, 0.04, 0.02, 0.02, 0.02, 0.01, 0.02, 0.01, 0.01, 0.0, 0.08, 0.06, 0.02, 0.0, 0.02, 0.0, 0.01], "other_optical_frequencies_cm-1": [-15, 13, 30, 35, 36, 36, 42, 53, 53, 55, 55, 64, 70, 75, 80, 80, 85, 86, 93, 103, 108, 120, 304, 315, 316, 321, 323, 342, 344, 390, 393, 395, 396, 398, 890, 893, 893, 895, 902, 922, 933, 1082, 1089], "highest_polar_longitudinal_frequency_cm-1": 1091}, "structure": {"cell": {"a": 8.431, "b": 7.274, "c": 8.076}, "sites": [["Cs", "4c", 0.1343, 0.25, 0.1568], ["Os", "4c", 0.1219, 0.25, 0.6601], ["O", "4c", 0.4655, 0.25, 0.9807], ["O", "8d", 0.12, 0.0537, 0.7837], ["N", "4c", 0.2918, 0.25, 0.5519]], "relaxed_in": "r²SCAN", "starting_structure": "a measured one from the Crystallography Open Database"}, "ground_state": {"method": "r²SCAN", "program": "dft", "energy_above_hull_meV_per_atom": 112, "magnetic_order": "none"}, "notes_on_the_results": {"notes": ["Of the 2.62 that the ions add to the mean permittivity, 0.84 comes from the vibration at 56 cm⁻¹ (kinetic energy 59% Cs, 23% Os and 11% O), 0.72 from that at 66 cm⁻¹ (59% Cs, 23% Os and 18% O) and 0.48 from that at 72 cm⁻¹ (65% Cs and 24% Os).", "The lowest optical vibration's kinetic energy is 59% Cs, 30% O and 11% N, and the highest one's 91% N.", "The lowest frequency is too near zero to tell whether the crystal would distort, since for such a vibration a real one under 23 cm⁻¹ can't be told from an imaginary one.", "By site, the lowest vibration's kinetic energy is 59% Cs, 21% O2 and 11% N.", "The structure's symmetry forbids piezoelectricity."]}, "run_times": {"this_property": ["r²SCAN DFPT Γ-point phonons, permittivity and Born charges with their ground state (24 atoms, 24 k-points, further k-points of its own for the field's response): 44 s on 16 vCPUs (AMD EPYC)."]}}